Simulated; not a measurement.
{"formula": "Mn2ScInO6", "space_group": "R3", "property": "refractive index and optical absorption", "method": {"name": "r²SCAN+U by independent particles, moved to HSE06's gap, without excitons, local fields, phonons or spin–orbit coupling", "program": "dft", "known_error": "We have no test on magnets, and in our tests on 54 other crystals with direct gaps over 1.2 eV, it missed the refractive index measured below the gap by 3% on average."}, "notes": ["In a magnet one shift for all transitions is crude, and those within an ion's own shell, which colour many such crystals, are missing.", "Spin–orbit coupling, which is left out, may change the gap and this spectrum.", "The onsets share the error of HSE06's gap. In our tests on 44 magnetic insulators of 3d metals, HSE06 missed the measured gap, mostly an edge of absorption, by 0.7 eV on average, and was usually too wide.", "Coordinates of k are in the reciprocal axes of the conventional cell.", "The remaining notes are on the crystal's structure and ground state.", "In our tests on oxides, the gap in r²SCAN with a U missed measured ones by 0.5 eV on average, and was about as often too wide as too narrow.", "r²SCAN+U can choose the wrong magnetic order, or give one to a crystal that really has none."], "values": {"refractive_index_at_long_wavelengths": 2.63, "electronic_permittivity": 6.94, "refractive_index_at_589_nm": 2.8, "refractive_index_at_589_nm_by_polarisation": {"across c": 2.44, "along c": 3.41}, "birefringence_at_long_wavelengths": 0.003, "birefringence_at_589_nm": 0.975, "abbe_number": null, "onset_of_direct_absorption_at_1_per_μm_eV": 1.71, "onset_above_band_gap_eV": 0.19, "onset_of_direct_absorption_at_10_per_μm_eV": 1.82, "direct_absorption_at_589_nm_per_μm": 52, "efficiency_of_an_ideal_solar_cell_0.5_μm_thick_by_direct_absorption_percent": 24.6}, "structure": {"cell": {"a": 5.246, "c": 14.067}, "sites": [["Mn", "3a", 0, 0, 0], ["Mn", "3a", 0, 0, 0.4871], ["Sc", "3a", 0, 0, 0.6983], ["In", "3a", 0, 0, 0.2081], ["O", "9b", 0.0086, 0.2935, 0.0876], ["O", "9b", 0.0046, 0.6251, 0.2627]], "relaxed_in": "r²SCAN+U (U = 1.7 eV on Mn)", "starting_structure": "a calculated one from the Alexandria database"}, "ground_state": {"method": "r²SCAN+U", "program": "dft", "energy_above_hull_meV_per_atom": 59, "magnetic_order": "ferromagnetic"}, "notes_on_the_results": {"notes": ["Every transition is moved up by 0.80 eV, which makes the least direct gap 1.69 eV, as in HSE06. The band gap in HSE06 is 1.52 eV, and without phonons nothing is absorbed between the two.", "The transition across r²SCAN+U's least direct gap, at the zone-boundary point k = (0.5, 0, 0.5), is weak: its Kane energy 2|p|²/m is 0.30 eV, as a mean over polarisations (0.45 across c and 0.00 along c). The first transition at that point whose mean Kane energy is 1 eV or more lies 0.27 eV higher.", "The polarisations' onsets lie close together: their spread, from where one reaches 1 per μm to where all do, is 0.08 eV.", "Up to 9 eV, the mean ε₂, smoothed by 0.1 eV, has peaks of 13 at 2.0 eV, 2.8 at 4.0 eV, 4.4 at 6.2 eV and 4.6 at 7.7 eV.", "Light of 589 nm lies above the direct gap, so the index there is the real part of a complex one, which we haven't tested and which can change fast with the wavelength. The mean index doesn't rise from 656 nm to 486, where it is 4.27 and 1.13, so it has no Abbe number.", "Sunlight (AM1.5G) offers 28.5 mA/cm² above the band gap of 1.52 eV, of which a film 500 nm thick on a mirror, with no reflection at its front, absorbs 22.1 by direct transitions. With only the radiative loss of a perfect absorber with that gap, a film's efficiency would be 24.6%."]}, "run_times": {"this_property": ["HSE06 single point with band energies (10 atoms, 4×4×4 k-mesh, bands at 3 k-points, spin-polarised): 28 s on 16 vCPUs (AMD EPYC).", "r²SCAN+U single point with independent-particle optics (10 atoms, 432 k-points, 91 bands, k·p interpolation between the k-points, spin-polarised): 40 s on 16 vCPUs (AMD EPYC).", "r²SCAN+U single point with independent-particle optics (10 atoms, 432 k-points, 1 k-point for the optics, 28 empty bands, spin-polarised): 25 s on 16 vCPUs (AMD EPYC).", "Together these used 25 vCPU-minutes."]}}